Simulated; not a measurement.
{"material": "amorphous Sn₄₄In₂₉Zn₁₇W₁₀ oxide", "family": "amorphous oxide semiconductors", "design": {"base": "Sn", "second": "In", "second_percent": 29, "third": "Zn", "third_percent": 17, "fourth": "W", "fourth_percent": 10}, "nominal_atomic_percent": {"In": 10.41, "O": 64.09, "Sn": 15.8, "W": 3.59, "Zn": 6.1}, "method": "One cell of this glass, which learned potentials quenched from the melt and DFT then relaxed. One cell's values scatter about the glass's. Springs kept the hot anions from pairing. So fast a quench leaves more disorder than a real glass has, and the composition may really crystallise or unmix. VASP then calculated the cells in r²SCAN+rVV10 at one k-point, without spin. A cell counts as relaxed if no force is over 0.15 eV/Å. A learned potential proposes how the ions follow a strain or a field, and directions in which it slides are pinned. That can leave one cell's modulus a fifth too high. The moduli are Voigt's averages, an upper bound. Neighbours are counted within 1.32 times the cation's usual distance to its three nearest anions, and their means are over the cations. The mean bond length averages each kind of bond's median. The formation energy is from the elements' crystals and molecules, whose runs had their own cutoff and k-meshes, with no correction. The electrons' responses are plain r²SCAN's. ε∞ is from our DFT code, by perturbation theory on a 3×3×3 mesh, with the cells as VASP had relaxed them. The ions' part of κ is VASP's, with Born charges from a finite field at one k-point. The spectrum is VASP's, of independent electrons on a 3×3×3 mesh, with the empty bands raised by HSE06's shift. Tauc's line is fitted where α is 30,000 to 200,000 per cm, and no gap is given where it ends well below the cells' lowest transitions. The index is at 633 nm, from our DFT code's ε∞, with that spectrum's dispersion.", "check_against_measurements": {"summary": "Against measurements on dense films and bulk glasses of oxides and oxynitrides, this method's mean error, and its root-mean-square error in a change, were: density 1% low and 5% (45 cases); Young's modulus 18% low and 21% (29 cases); index 1% high and 3% (34 cases); dielectric constant κ 3% low and 37% (76 cases); Tauc gap 13% low and 23% (31 cases, and 1 with no value). Over amorphous materials of all sorts, they were 1% high and 2% for 50 bond lengths, and 1% high and 13% for 53 coordination numbers. No formation energy or thermal conductivity was compared. Those cases had ε∞ from VASP's finite field at one k-point, so the index and κ with our DFT code's ε∞ haven't been compared with measurements.", "properties": {"density": {"bar": "met", "least_change_taken_as_resolved": "12%"}, "Young's modulus": {"bar": "missed, with an error in a change of 21% (23% among films), against a bar of 11% and 64% for predicting no change", "least_change_taken_as_resolved": "26%"}, "refractive index": {"bar": "missed, with an error in a change of 4.1% among films, against a bar of 3.5% and 19% for predicting no change", "least_change_taken_as_resolved": "7%"}, "dielectric constant κ": {"bar": "missed, with an error in a change of 37% (45% among films), against a bar of 15% and 90% for predicting no change", "least_change_taken_as_resolved": "57%"}, "mean bond length": {"bar": "missed, with an error in a change of 2.7% among films, against a bar of 2% and 22% for predicting no change", "least_change_taken_as_resolved": "4%"}, "mean coordination number": {"bar": "missed, with an error in a change of 13% (15% among films), against a bar of 10% and 69% for predicting no change", "least_change_taken_as_resolved": "17%"}}}, "atoms_in_the_cell": {"In": 12, "O": 65, "Sn": 16, "W": 3, "Zn": 6}, "density_g_per_cm3": 6.809, "youngs_modulus_gpa": 126.597, "mean_coordination": 5.649, "mean_bond_length_angstrom": 2.074, "formation_energy_ev_per_atom": -1.811, "static_dielectric_constant": 16.346, "refractive_index": 2.159, "tauc_gap_ev": 2.771, "bulk_modulus_gpa": 98.511, "shear_modulus_gpa": 49.228, "electronic_dielectric_constant": 4.432, "hse06_gap_between_levels_at_gamma_ev": 2.387, "failures": [], "structure_from_the_learned_potential": {"cubic_cell_side_angstrom": 10.883, "positions_angstrom": {"In": [[4.898, 9.193, 9.671], [0.847, 9.033, 4.343], [3.677, 6.449, 8.529], [1.838, 0.693, 7.511], [9.268, 10.863, 1.837], [0.454, 8.647, 7.963], [9.859, 2.555, 4.19], [8.573, 8.521, 9.919], [4.484, 0.94, 0.642], [7.594, 5.035, 8.612], [0.413, 5.143, 3.019], [3.649, 8.785, 6.482]], "O": [[9.576, 1.381, 8.591], [5.746, 6.033, 4.522], [5.694, 8.7, 5.704], [2.847, 7.96, 4.156], [2.558, 1.864, 0.829], [2.499, 5.407, 2.875], [9.246, 1.742, 0.489], [8.772, 6.462, 9.57], [0.057, 4.205, 4.819], [3.893, 9.852, 0.58], [9.98, 5.507, 1.412], [3.875, 4.503, 0.545], [10.53, 0.84, 3.358], [5.451, 0.493, 5.505], [4.538, 7.063, 2.161], [6.443, 1.795, 0.88], [3.978, 10.263, 8.028], [3.529, 1.845, 7.036], [1.974, 7.975, 1.322], [5.972, 2.624, 7.36], [0.104, 7.948, 6.015], [6.595, 8.472, 10.708], [2.2, 1.881, 4.092], [5.965, 4.067, 2.123], [3.397, 4.259, 5.357], [0.379, 3.166, 2.176], [8.427, 3.356, 2.827], [8.911, 3.802, 7.379], [2.415, 8.006, 8.033], [4.394, 2.486, 9.954], [8.254, 9.908, 5.717], [2.488, 10.336, 5.684], [9.282, 9.398, 8.14], [3.933, 6.68, 6.266], [8.912, 1.589, 5.819], [7.477, 6.356, 1.964], [7.538, 0.46, 3.217], [8.768, 6.11, 4.115], [7.414, 0.473, 7.853], [8.488, 10.385, 10.771], [10.868, 10.751, 6.592], [7.955, 6.48, 6.892], [1.135, 10.384, 9.101], [0.422, 10.84, 0.903], [1.12, 2.452, 9.322], [5.711, 5.163, 7.504], [1.539, 5.267, 10.718], [6.645, 3.381, 4.648], [9.24, 8.067, 1.055], [4.844, 9.888, 3.421], [0.113, 7.871, 9.928], [6.256, 5.432, 10.302], [4.652, 1.548, 2.834], [4.098, 7.141, 10.497], [2.216, 10.383, 3.021], [3.162, 4.458, 8.504], [0.378, 5.061, 7.909], [5.806, 0.312, 9.691], [9.844, 9.3, 3.283], [10.87, 7.185, 3.341], [5.322, 7.771, 8.161], [0.696, 2.523, 6.867], [7.282, 3.165, 9.695], [7.537, 8.454, 3.365], [10.019, 4.017, 9.914]], "Sn": [[2.59, 3.404, 10.286], [5.35, 0.764, 7.636], [4.339, 3.72, 7.046], [3.477, 8.898, 2.363], [1.289, 1.327, 2.288], [3.691, 0.55, 4.347], [6.648, 9.932, 4.429], [7.183, 5.018, 3.473], [10.516, 5.969, 10.415], [6.005, 6.874, 0.732], [7.804, 1.212, 9.937], [5.756, 3.635, 0.101], [3.701, 6.067, 4.358], [6.077, 6.89, 6.44], [2.913, 6.205, 1.016], [6.556, 2.199, 2.923]], "W": [[10.583, 3.476, 8.138], [9.084, 7.617, 2.76], [9.092, 0.037, 6.954]], "Zn": [[1.706, 3.299, 5.303], [7.524, 2.839, 6.286], [10.86, 0.919, 10.107], [9.608, 3.496, 1.084], [9.498, 6.814, 5.844], [1.224, 9.273, 0.004]]}}, "structure_relaxed_by_dft": {"cubic_cell_side_angstrom": 10.866, "positions_angstrom": {"In": [[4.885, 9.167, 9.658], [0.819, 9.031, 4.349], [3.709, 6.438, 8.514], [1.809, 0.705, 7.481], [9.25, 10.847, 1.844], [0.473, 8.621, 7.954], [9.838, 2.553, 4.219], [8.532, 8.515, 9.905], [4.464, 0.931, 0.627], [7.579, 5.038, 8.597], [0.421, 5.143, 3.026], [3.626, 8.771, 6.425]], "O": [[9.561, 1.39, 8.572], [5.765, 6.046, 4.509], [5.697, 8.696, 5.706], [2.846, 7.959, 4.174], [2.534, 1.853, 0.801], [2.502, 5.407, 2.889], [9.231, 1.746, 0.489], [8.74, 6.461, 9.573], [0.028, 4.237, 4.839], [3.854, 9.83, 0.572], [9.946, 5.508, 1.436], [3.86, 4.484, 0.558], [10.509, 0.852, 3.365], [5.446, 0.501, 5.484], [4.528, 7.053, 2.179], [6.425, 1.795, 0.885], [4.0, 10.207, 7.992], [3.521, 1.831, 7.004], [1.961, 7.955, 1.334], [5.969, 2.604, 7.372], [0.123, 7.906, 6.021], [6.571, 8.497, 10.757], [2.197, 1.91, 4.083], [5.956, 4.078, 2.113], [3.41, 4.261, 5.341], [0.389, 3.182, 2.172], [8.41, 3.35, 2.845], [8.887, 3.8, 7.358], [2.444, 7.994, 8.021], [4.383, 2.489, 9.921], [8.239, 9.871, 5.689], [2.471, 10.343, 5.67], [9.278, 9.373, 8.132], [3.954, 6.676, 6.261], [8.875, 1.575, 5.815], [7.483, 6.335, 1.95], [7.518, 0.466, 3.214], [8.756, 6.103, 4.103], [7.397, 0.424, 7.844], [8.478, 10.373, 10.756], [10.85, 10.714, 6.563], [7.979, 6.443, 6.867], [1.146, 10.37, 9.084], [0.416, 10.824, 0.913], [1.116, 2.447, 9.28], [5.719, 5.135, 7.466], [1.52, 5.258, 10.714], [6.6, 3.379, 4.65], [9.261, 8.04, 1.033], [4.83, 9.881, 3.41], [0.141, 7.849, 9.909], [6.223, 5.438, 10.278], [4.627, 1.56, 2.823], [4.079, 7.133, 10.49], [2.207, 10.384, 3.017], [3.16, 4.449, 8.488], [0.376, 5.055, 7.842], [5.784, 0.311, 9.683], [9.816, 9.285, 3.277], [10.856, 7.184, 3.343], [5.417, 7.713, 8.204], [0.678, 2.509, 6.829], [7.279, 3.175, 9.69], [7.502, 8.45, 3.301], [10.017, 4.036, 9.889]], "Sn": [[2.577, 3.402, 10.26], [5.348, 0.742, 7.613], [4.34, 3.701, 7.033], [3.457, 8.893, 2.363], [1.283, 1.336, 2.288], [3.678, 0.571, 4.344], [6.635, 9.909, 4.405], [7.177, 5.004, 3.47], [10.482, 5.982, 10.431], [5.992, 6.867, 0.746], [7.793, 1.216, 9.921], [5.745, 3.633, 0.098], [3.727, 6.07, 4.348], [6.102, 6.891, 6.442], [2.902, 6.19, 1.019], [6.53, 2.2, 2.922]], "W": [[10.563, 3.473, 8.116], [9.063, 7.588, 2.742], [9.066, 0.015, 6.936]], "Zn": [[1.7, 3.332, 5.3], [7.503, 2.846, 6.279], [10.836, 0.907, 10.092], [9.591, 3.496, 1.09], [9.563, 6.688, 5.834], [1.229, 9.265, 0.013]]}}, "run_times": ["r²SCAN response to a field in our DFT code, 4 runs (97 to 102 atoms): 30 to 36 s each on one H100."]}